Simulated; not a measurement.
{"formula": "C7H12ClO6P", "space_group": "P-1", "property": "orbital make-up of the electronic states", "method": {"name": "r²SCAN+rVV10, with Löwdin's projections of the states", "program": "our DFT code", "known_error": "In our tests on 61 crystals, our DFT code and VASP agreed within 0.05 eV on a centre and 1 point on a share nine times in ten, but another choice of orbitals often changes a share by 10 to 60% of itself, and typically moves a centre by 0.1 eV, or by 0.3 for an early metal's d and 0.7 for a metal's p."}, "notes": ["Our DFT code projects the states on free atoms' orbitals, made orthogonal by Löwdin's method, and our own script averages over energy, so counts and shares are approximate.", "A shell's centre is the mean energy of the middle 80% of its filled states, over all its element's atoms, and its marks are the means around their 10% and 90% points. Its count includes its share of the bonds, so a formally empty shell has one too.", "Energies are from the valence-band top, and states are counted down to −12 eV. A shell may have gaps between its marks, so its centre is a mean and needn't be a level. Weight in a distant band can pull a mark far out, and the centre too.", "The shares of the highest filled and the lowest empty state are means over any states that are degenerate with them. Those within 0.3 eV can differ, since a flatter band nearby can outweigh that state.", "The rest of the states lies in shells that aren't named, such as most elements' outer s, or in no orbital, as between the atoms.", "The remaining notes are on the crystal's structure and ground state.", "In a crystal of molecules, the gap in r²SCAN+rVV10 was typically 35 to 45% narrower than by G₀W₀ in our tests."], "caution": "Some of these results are doubtful; see the notes after them.", "structure": {"cell": {"a": 7.374, "b": 8.39, "c": 8.836, "alpha": 71.25, "beta": 80.5, "gamma": 70.86}, "sites": [["C", "2i", 0.073, 0.1861, 0.0514], ["C", "2i", 0.1516, 0.9836, 0.2978], ["C", "2i", 0.1487, 0.6862, 0.3542], ["C", "2i", 0.1891, 0.1201, 0.3295], ["C", "2i", 0.2574, 0.1073, 0.4782], ["C", "2i", 0.3501, 0.3708, 0.0743], ["C", "2i", 0.3623, 0.2657, 0.6086], ["H", "2i", 0.0355, 0.7342, 0.2721], ["H", "2i", 0.0766, 0.757, 0.9791], ["H", "2i", 0.1676, 0.1765, 0.9441], ["H", "2i", 0.1111, 0.5973, 0.4659], ["H", "2i", 0.2859, 0.6218, 0.3005], ["H", "2i", 0.2425, 0.5832, 0.7261], ["H", "2i", 0.2416, 0.3192, 0.6854], ["H", "2i", 0.316, 0.4843, 0.9689], ["H", "2i", 0.33, 0.7379, 0.6558], ["H", "2i", 0.4502, 0.3548, 0.5633], ["H", "2i", 0.4115, 0.4004, 0.163], ["H", "2i", 0.4452, 0.1347, 0.674], ["P", "2i", 0.1352, 0.309, 0.1647], ["O", "2i", 0.0178, 0.5295, 0.8122], ["O", "2i", 0.0939, 0.0081, 0.1554], ["O", "2i", 0.1711, 0.8294, 0.4003], ["O", "2i", 0.2835, 0.9809, 0.5979], ["O", "2i", 0.2898, 0.259, 0.4697], ["O", "2i", 0.3642, 0.611, 0.7049], ["Cl", "2i", 0.4689, 0.8016, 0.9886]], "relaxed_in": "r²SCAN+rVV10", "starting_structure": "a measured one from the Crystallography Open Database"}, "values": {"filled_shells": {"C 2p": {"electrons_per_atom": 2.7, "centre_eV": -5.12, "lower_mark_eV": -8.6, "upper_mark_eV": -1.3}, "H 1s": {"electrons_per_atom": 0.6, "centre_eV": -5.28, "lower_mark_eV": -9.2, "upper_mark_eV": -2.2}, "P 3p": {"electrons_per_atom": 1.9, "centre_eV": -5.21, "lower_mark_eV": -10.2, "upper_mark_eV": -2.7}, "O 2p": {"electrons_per_atom": 4.5, "centre_eV": -3.49, "lower_mark_eV": -7.4, "upper_mark_eV": -0.7}, "Cl 3p": {"electrons_per_atom": 5.1, "centre_eV": -2.42, "lower_mark_eV": -5.4, "upper_mark_eV": -0.9}}, "shares_within_0.3_eV_of_the_valence_band_top_percent": {"C 2p": 55, "O 2p": 38, "H 1s": 3, "P 3p": 1, "the rest": 2}, "shares_within_0.3_eV_of_the_conduction_band_bottom_percent": {"C 2p": 61, "O 2p": 32, "H 1s": 2, "the rest": 4}, "shares_of_the_highest_filled_state_percent": {"C 2p": 56, "O 2p": 37, "H 1s": 3, "P 3p": 1, "Cl 3p": 1, "the rest": 3}, "shares_of_the_lowest_empty_state_percent": {"C 2p": 61, "O 2p": 32, "H 1s": 3, "the rest": 4}}, "ground_state": {"method": "r²SCAN+rVV10", "program": "our DFT code", "energy_above_hull_meV_per_atom": 276, "magnetic_order": "none"}, "notes_on_the_results": {"notes": ["What a shell has below the lowest energy that is counted, as in the 2s bands of N, O and F, is left out, so its count can be short. That limit may run through a band here, so the marks and centres of P 3p may depend on it.", "The remaining notes are on the crystal's structure and ground state.", "Its volume ends 9% smaller than in the measured structure from which it began. The calculation leaves out thermal and zero-point expansion."]}, "run_times": {"this_property": ["Our DFT code, r²SCAN+rVV10 single point with density of states (54 atoms, 48 k-points, 448-point k-mesh for the density of states): 2.1 min on 16 vCPUs (AMD EPYC)."]}}